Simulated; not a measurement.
{"formula": "Sc5ZrZn4", "space_group": "P4/mmm", "property": "surface energy and work function", "of": {"face": "(1 0 0)", "terminations": ["5 Sc, with ZrZn4 at 1.65 Å beneath it as cut", "ZrZn4, with 5 Sc at 1.65 Å beneath it as cut"]}, "method": {"name": "r²SCAN on a slab", "program": "dft", "known_error": "In our r²SCAN tests, work functions were 0.2 eV too low on average and up to 0.7 (37 faces of 16 crystals), and five elements' mean surface energies within 21% of measurement; compounds' are untested."}, "notes": ["The surface stress is rough: in our test on one face of a metal, it went from 0.8 to 1.9 N/m with the mesh and the thickness.", "The slab's two sides differ, so its energy and stress are their means, and any pair of numbers is in the order of the terminations.", "The slab is bare and stoichiometric. A learned potential (PET-OMat) chose its cut and starting positions, from which r²SCAN relaxed it, with its middle held. A reconstruction may have been missed, and no other thickness was tried."], "values": {"mean_surface_energy_J_per_m2": 1.58, "work_function_eV": [3.13, 3.94], "mean_tensile_surface_stress_averaged_over_directions_N_per_m": 1.6, "outer_atoms_move_out_from_slab_middle_A": [{"Sc": -0.1}, {"Zr": -0.22, "Zn": 0.01}]}, "structure": {"cell": {"a": 3.297, "c": 18.029}, "sites": [["Sc", "1a", 0, 0, 0], ["Sc", "2g", 0, 0, 0.1868], ["Sc", "2g", 0, 0, 0.3767], ["Zr", "1d", 0.5, 0.5, 0.5], ["Zn", "2h", 0.5, 0.5, 0.0941], ["Zn", "2h", 0.5, 0.5, 0.2808]], "relaxed_in": "r²SCAN", "starting_structure": "a calculated one from the Alexandria database", "slab": {"atoms": 40, "thickness_A": 13.2, "surface_cell": {"a": 3.3, "b": 18.03, "gamma": 90.0}}}, "ground_state": {"method": "r²SCAN", "program": "dft", "energy_above_hull_meV_per_atom": 18, "magnetic_order": "none"}, "notes_on_the_results": {"notes": ["The cut breaks 26.9 Sc–Zn (2.87 to 2.90 Å), 8.4 Sc–Sc (3.30 Å), 6.7 Sc–Zr (3.22 Å), 6.7 Zn–Zn (3.30 Å) and 1.7 Zr–Zr (3.30 Å) bonds per nm², for the two new faces together.", "Another cut of this face gives 1.62 J/m², as the mean of its two sides."]}, "run_times": {"this_property": ["The learned potential PET-OMat, first guess at the structure, which DFT may not use (10 atoms): 7 s on 4 vCPUs (AMD EPYC).", "The learned potential PET-OMat, screening and relaxations of candidate slabs, 3 runs (at most 112 atoms): from 29 s (1 face) to 2.5 min (15 faces) on 16 vCPUs, summing to 3.6 min.", "r²SCAN relaxation in a fixed cell, 5 runs (cell with vacuum): from 8 s (10 atoms, 121 k-points, 3 steps) to 2.5 min (40 atoms, 22 k-points, 6 steps) on 16 vCPUs, summing to 4.2 min.", "r²SCAN single point, 6 runs: from 8 s (10 atoms, 1,156 k-points) to 50 s (40 atoms, 51 k-points, cell with vacuum) on 16 vCPUs, summing to 2.8 min.", "r²SCAN single point, 2 runs (10 atoms, 289 k-points, cell with vacuum): 66 to 67 s each on 4 vCPUs (Intel Xeon).", "Together these used 3.0 vCPU-hours.", "These runs were for 5 cuts of its faces together."]}}